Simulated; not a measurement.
{"formula": "MgRuIrSb", "space_group": "F-43m", "property": "Mössbauer parameters", "of": {"nucleus": "121Sb"}, "method": {"name": "r²SCAN", "program": "dft", "known_error": "In our tests its isomer shifts missed 16 measured ones by 0.5 mm/s on average, and its quadrupole couplings missed 83 measured ones of various elements, three of them Sb's, by 10% in the median."}, "notes": ["The parameters are for atoms at rest. Velocities are for the γ ray of 37.13 keV.", "The isomer shift is against InSb, from the density at the nucleus by a straight line that is fitted to the measured shifts of 16 sites. In our tests that line put InSb itself at +0.47 mm/s, and not at zero. How well it ranks similar crystals hasn't been tested.", "The values leave out spin–orbit coupling."], "values": {"sites": {"Sb": {"isomer_shift_mm_per_s": 3.54, "quadrupole_coupling_mm_per_s": 0}}}, "structure": {"cell": {"a": 6.285}, "sites": [["Mg", "4a", 0, 0, 0], ["Ru", "4c", 0.25, 0.25, 0.25], ["Ir", "4d", 0.75, 0.75, 0.75], ["Sb", "4b", 0.5, 0.5, 0.5]], "relaxed_in": "r²SCAN", "starting_structure": "a calculated one from the Alexandria database"}, "ground_state": {"method": "r²SCAN", "program": "dft", "energy_above_hull_meV_per_atom": 86, "magnetic_order": "none"}, "notes_on_the_results": {"notes": ["By Löwdin's projections, Sb's valence shell holds 1.51 s and 3.47 p electrons. These counts move charge from anions to cations, so they compare only between sites with like neighbours, and to about 0.03 electron. In a few test crystals an s electron was worth about −19 mm/s of shift, and a p electron +1."]}, "run_times": {"this_property": ["r²SCAN single point with electric field gradients, 2 runs (4 atoms): 18 s (19×19×19 k-mesh) and 35 s (25×25×25 k-mesh) on 4 vCPUs (AMD EPYC).", "r²SCAN single point (4 atoms, 15×15×15 k-mesh): 14 s on 4 vCPUs (AMD EPYC).", "Together these used 4.5 vCPU-minutes."]}}